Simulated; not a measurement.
{"formula": "C16H16N2O4Zn", "space_group": "P2/c", "property": "effective masses", "method": {"name": "r²SCAN+rVV10 without spin–orbit coupling or phonons, as the bare bands' conductivity masses, averaged over each edge's carriers at 300 K", "program": "The DFT code and BoltzTraP2 26.3.1"}, "notes": ["A carrier's mass is the harmonic mean over directions.", "The distance to the next band is the least at one k-point, among the states within 0.1 eV of the edge.", "A density-of-states mass gives the effective density of states at 300 K, and can lie under the conductivity mass where a band isn't parabolic.", "Values are capped at 50 mₑ. A heavier mass is only rough, and the interpolation's noise can make it far too light.", "Coordinates of k are in the reciprocal axes of the conventional cell.", "The remaining notes are on the crystal's structure and ground state.", "The gap in r²SCAN+rVV10 is typically 20 to 30% too narrow, by our tests."], "caution": "Some of these results are doubtful; see the notes after them.", "structure": {"cell": {"a": 9.106, "b": 5.522, "c": 17.401, "beta": 114.65}, "sites": [["N", "4g", 0.1645, 0.1115, 0.3322], ["H", "4g", 0.043, 0.272, 0.5355], ["H", "4g", 0.0625, 0.1722, 0.4159], ["H", "4g", 0.2443, 0.3615, 0.5586], ["H", "4g", 0.2765, -0.0272, 0.7546], ["H", "4g", 0.2016, 0.1351, 0.6203], ["H", "4g", 0.2386, 0.1244, 0.0229], ["H", "4g", 0.4556, 0.2859, 0.8512], ["H", "4g", 0.4593, 0.3907, 0.07], ["Zn", "2e", 0, 0.3392, 0.25], ["C", "4g", 0.1452, 0.5001, 0.143], ["C", "4g", 0.1624, 0.3058, 0.5862], ["C", "4g", 0.1538, 0.0699, 0.4055], ["C", "4g", 0.2719, 0.0165, 0.8143], ["C", "4g", 0.2503, 0.096, 0.964], ["C", "4g", 0.3706, 0.1892, 0.8687], ["C", "4g", 0.3609, 0.233, 0.9458], ["C", "4g", 0.4584, 0.41, 0.0076], ["O", "4g", 0.059, 0.4372, 0.6823], ["O", "4g", 0.2072, 0.2973, 0.1473]], "relaxed_in": "r²SCAN+rVV10", "starting_structure": "a measured one from the Crystallography Open Database"}, "values": {"electron_mass_mₑ": 5.1, "electron_masses_by_direction_mₑ": {"at 27° from the normal to the bc plane": 2.8, "along b": 5.0, "at 6° from [10−1]": 30}, "electron_density_of_states_mass_mₑ": 4.7, "effective_density_of_conduction_states_at_300_K_per_cm3": 2.6e+20, "conduction_bottom_at": "zone-boundary point k = (0.5, 0.5, 0)", "distance_to_the_next_conduction_band_eV": 0.0, "hole_mass_mₑ": "over 50", "hole_masses_by_direction_mₑ": {"along c": 19, "along b": "over 50", "normal to the bc plane": "over 50"}, "hole_density_of_states_mass_mₑ": 23, "effective_density_of_valence_states_at_300_K_per_cm3": 2.8e+21, "valence_top_at": "near k = (0.5, 0.25, 0)", "distance_to_the_next_valence_band_eV": 0.0}, "ground_state": {"method": "r²SCAN+rVV10", "program": "dft", "energy_above_hull_meV_per_atom": 174, "magnetic_order": "none"}, "notes_on_the_results": {"notes": ["The valence band comes within 0.02 eV of its top at the zone-boundary point k = (0.5, 0.5, 0) too.", "Holes, whose edge lies at a point near k = (0.5, 0.25, 0): 19.4 mₑ along c, 160 along b and 1100 normal to the bc plane, with a harmonic mean of 51. Their band comes within 0.02 eV of that edge at the zone-boundary point k = (0.5, 0.5, 0), where the gap counts as direct. Their density-of-states mass, with all bands and valleys, is 22.9 mₑ. At the edge's own wavevector, the next band lies 0.05 eV lower. Among the states within 0.1 eV of the edge, that vertical distance falls to zero.", "A check of the slopes at some points suggests that the interpolation makes the holes about 9% too heavy.", "The remaining notes are on the crystal's structure and ground state.", "The crystal's relaxation moved far from the starting structure.", "Its volume ends 8% smaller than in the measured structure from which it began. The calculation leaves out thermal and zero-point expansion."], "on_the_method": {"known_error": "We have no test on bands as narrow as its electrons' and holes', whose masses depend strongly on the functional, and whose real carriers often hop as small polarons."}}, "run_times": {"this_property": ["r²SCAN+rVV10 single point with band energies, 6 runs (78 atoms, 12 k-points): from 10 s (bands at 1 k-point) to 92 s (bands at 320 k-points) on 16 vCPUs (AMD EPYC), summing to 5.6 min.", "BoltzTraP2, band interpolation and Boltzmann transport (78 atoms, 8 bands, 291 irreducible k-points): 4 s on 4 vCPUs (AMD EPYC).", "Together these used 90 vCPU-minutes."]}}